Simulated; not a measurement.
{"formula": "NiPdSn", "space_group": "P2_1/m", "property": "optical response and colour of a metal", "method": {"name": "r²SCAN", "program": "dft", "known_error": "In our tests on 21 metals, its reflectance near 633 nm missed the measured one by 4 percentage points in the median, but by 19 to 28 in copper, TiN and AuAl₂, and in an earlier test by 38 in VN."}, "notes": ["The spectrum is that of independent particles, without local fields or spin–orbit coupling. The free electrons' damping isn't calculated, but taken as 0.1 eV. The transitions between bands are smeared by 0.1 eV, and their lifetimes, which would smooth peaks and dips, are left out.", "A reflectance is a flat surface's at normal incidence, and the colour is that of its mirror reflection in daylight. They and ε are means over polarisations. The film is free-standing and has that mean ε, and the sunlight is AM1.5G. The sphere is far smaller than the wavelength, and a value for a range is a mean over photon energy.", "The lowest plasmon is taken as the first energy at which ε₁ rises through zero with an ε₂ under 2, or under 5 if that zero is sharp. The strongest peak of energy loss can lie far higher. Over 8 eV ε₁ often grazes zero, so the plasmon can be many eV wide, and another zero could have counted. Its energy hasn't been tested against measurement."], "values": {"unscreened_plasma_energy_of_free_electrons_eV": 4.27, "least_unscreened_plasma_energy_over_polarisations_eV": 3.65, "polarisation_of_plasmon_and_onset": "in the direction in which the crystal conducts best", "lowest_plasmon_eV": 14.63, "interband_onset_eV": null, "reflectance_percent": {"450 nm": 49, "550 nm": 57, "633 nm": 61, "650 nm": 62}, "permittivity_at_633_nm": {"ε1": -7.2, "ε2": 19}, "interband_ε2": {"0.5 eV": 67, "0.75 eV": 48, "1 eV": 34, "1.25 eV": 32, "1.5 eV": 31, "2 eV": 18, "3 eV": 11, "5 eV": 8.4}, "plasmonic_quality_−ε1/ε2_at_633_nm": 0.37, "colour_CIELAB": {"L*": 80, "a*": 0, "b*": 8, "C*": 8}, "sunlight_absorbed_by_an_opaque_piece_percent": 39, "daylight_through_a_10_nm_film_percent": 26, "width_of_hyperbolic_range_eV": 0.0, "absorption_of_a_small_sphere_in_water_um2_per_um3": {"400 to 700 nm": 19, "700 to 1350 nm": 4.4}, "mean_interband_ε2_from_800_to_2500_nm": 40}, "structure": {"cell": {"a": 3.928, "b": 3.776, "c": 6.395, "beta": 98.93}, "sites": [["Ni", "2e", 0.2495, 0.25, 0.4951], ["Pd", "2e", 0.833, 0.25, 0.8342], ["Sn", "2e", 0.6821, 0.25, 0.2327]], "relaxed_in": "r²SCAN", "starting_structure": "a calculated one from the Alexandria database"}, "ground_state": {"method": "r²SCAN", "program": "dft", "energy_above_hull_meV_per_atom": 51, "magnetic_order": "none"}, "notes_on_the_results": {"notes": ["The free electrons' plasma energy is 4.27 eV (5.2 at 38° from a, 3.8 at 47° from c and 3.7 along b). The plasmon is given for light polarised in the direction in which the crystal conducts best. With the transitions between bands, the lowest plasmon lies at 14.63 eV, where that polarisation's ε₁ rises through zero and ε₂, with the free electrons' part, is 1.4.", "For light polarised in the direction in which the crystal conducts best, the ε₂ of the transitions between bands is already over 1 at 0.3 eV, the lowest energy that is looked at, so no onset is given. A clear window, in which it stays under 1 just above the plasmon, is looked for only where the plasmon lies under 5 eV.", "At 633 nm, depending on the polarisation, the reflectance runs from 60 to 63%, a contrast of 3 points.", "The absorption of a small sphere of it in water has no strong, clear peak between 0.5 and 5 eV, but rises to 57 μm² per μm³ by 5 eV. The sphere's plasmon needs ε₁ near −3.5 and a small ε₂.", "From 2.93 eV to 3.92 eV, ε₁ is negative for one polarisation and positive for another, and that is the widest of several such stretches. But to count as hyperbolic it has to be larger in size than ε₂ in both, and no such range is 0.05 eV wide. Within that stretch it comes nearest at 3.48 eV, where ε is −2.7 + 10i at 3° from a and 3.0 + 9.9i nearly perpendicular to the ab plane."]}, "run_times": {"this_property": ["r²SCAN single point with independent-particle optics (6 atoms, 648 k-points, 101 bands, k·p interpolation between the k-points): 2.0 min on 4 vCPUs (AMD EPYC)."]}}